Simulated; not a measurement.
{"formula": "K4BeAs2", "space_group": "R-3m", "property": "electric field gradients and quadrupole couplings", "method": {"name": "r²SCAN+rVV10", "program": "dft", "known_error": "In our tests on 74 crystals, 83 quadrupole couplings of various elements lay typically 10% from the measured ones, and within 25% four times in five, though small ones can be far off."}, "notes": ["The gradients are for atoms at rest. Vzz is the tensor's principal value of largest size. A coupling is the size of eQVzz/h, for the isotope's tabulated quadrupole moment Q (Stone, IAEA, INDC(NDS)-0833, 2021). A site's number counts its element's sites in the structure's order.", "The remaining notes are on the crystal's structure and ground state.", "The gap in r²SCAN+rVV10 is typically 20 to 30% too narrow, by our tests."], "values": {"sites": {"K1": {"Vzz_1e21_V_per_m2": -0.094, "asymmetry": 0.0, "isotope": "39K", "quadrupole_coupling_size_MHz": 0.138, "highest_NQR_line_MHz": 0.069}, "K2": {"Vzz_1e21_V_per_m2": 2.86, "asymmetry": 0.0, "isotope": "39K", "quadrupole_coupling_size_MHz": 4.17, "highest_NQR_line_MHz": 2.08}, "Be": {"Vzz_1e21_V_per_m2": -1.15, "asymmetry": 0.0, "isotope": "9Be", "quadrupole_coupling_size_MHz": 1.47, "highest_NQR_line_MHz": 0.737}, "As": {"Vzz_1e21_V_per_m2": -3.51, "asymmetry": 0.0, "Vzz_axis": "along c (towards a neighbouring Be)", "isotope": "75As", "quadrupole_coupling_size_MHz": 26.4, "highest_NQR_line_MHz": 13.2}}}, "structure": {"cell": {"a": 5.631, "c": 25.733}, "sites": [["K", "6c", 0, 0, 0.2085], ["K", "6c", 0, 0, 0.3756], ["Be", "3a", 0, 0, 0], ["As", "6c", 0, 0, 0.0803]], "relaxed_in": "r²SCAN+rVV10", "starting_structure": "a measured one from the Crystallography Open Database"}, "ground_state": {"method": "r²SCAN+rVV10", "program": "dft", "energy_above_hull_meV_per_atom": 0, "magnetic_order": "none"}, "notes_on_the_results": {"notes": ["By Löwdin's projections, As's p orbital along the axis of Vzz holds 1.41 electrons, and the two across it 1.52 each on average. These counts move charge from anions to cations, so they compare only between sites with like neighbours, and to about 0.03 electron. In our tests an imbalance of under 0.2 electron followed the gradient poorly."]}, "run_times": {"this_property": ["r²SCAN+rVV10 single point with electric field gradients (7 atoms, 196 k-points): 11 s on 4 vCPUs (AMD EPYC).", "r²SCAN+rVV10 single point (7 atoms, 196 k-points): 15 s on 4 vCPUs (AMD EPYC).", "Together these used 1.7 vCPU-minutes."]}}